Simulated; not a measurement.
{"formula": "Y3Al5O12", "space_group": "Ia-3d", "property": "the band gap in LAK, TASK, mTASK or HLE17, semilocal stand-ins for a hybrid", "method": {"name": "a meta-GGA made for gaps, starting from the crystal as relaxed in r²SCAN", "program": "VASP 6.6.1", "settings": {"functional": "mTASK"}, "run_in": "mTASK", "in_general": "Each meta-GGA is self-consistent on the ground state's structure and magnetic order, without spin–orbit coupling. Against measured gaps, our mean signed errors for s–p semiconductors and for insulators over 4.5 eV were: TASK +0.1 and −0.5 eV, mTASK +0.4 and +0.5, LAK −0.2 and −2.4, HLE17 −0.3 and −1.7, and r²SCAN −0.6 and −2.5. All were low for oxides with empty d shells, and TASK averaged −0.7 in oxides and fluorides. VASP gives the levels, and our own scripts find the band edges. Any check in GPAW calls Libxc through a wrapper of our own for LAK and HLE17, and makes some of its PAW files afresh."}, "values": {"band_gap_in_mTASK_in_eV": 6.75, "excess_of_the_least_direct_gap_over_the_band_gap_in_mTASK_in_eV": 0}, "structure": {"cell": {"a": 12.01}, "sites": [["Y", "24c", 0.125, 0, 0.25], ["Al", "16a", 0, 0, 0], ["Al", "24d", 0.375, 0, 0.25], ["O", "96h", 0.0307, 0.0504, 0.6489]], "relaxed_in": "r²SCAN", "starting_structure": "a measured one from the Crystallography Open Database"}, "notes_on_the_results": {"notes": ["Band gap in mTASK, by VASP, on the structure that r²SCAN gave: 6.75 eV, direct, at Γ.", "Band gap in r²SCAN itself, by our DFT code in the ground state: 5.10 eV, direct, at Γ."]}, "run_times": {"this_calculation": ["VASP, mTASK ground state and band-edge search (80 atoms, 3×3×3 k-mesh): 38 min on 16 vCPUs (AMD EPYC)."]}}